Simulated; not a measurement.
{"series": "Ions by the loss of X from SiX2, in the gas", "what_changes": "the ligand X", "about": "These values are gathered from the members' own records, and the series may have further members that aren't given here. A pair of members is compared in the methods that have both. The methods disagree on it if two put it in opposite orders, each by more than any stated margin, and it's otherwise too close to tell if one is within that margin. Signs are counted likewise. A percentage is null where the mean size is within the margin. Agreement between methods doesn't show that they're right.", "quantities": [{"quantity": "the threshold at 0 K of dissociative attachment, with the electron on what is lost, in eV", "methods_and_checks": ["A threshold is the least energy that an electron has to bring for the parts at rest, with no barrier or resonance calculated, and a negative one means that the step gives out energy. Single points in PySCF, in a triple-zeta basis with diffuse functions (quadruple zeta for CCSD(T)), on ωB97X-D3(BJ) structures, with a shared spin–orbit shift and, unless the value is vertical, zero-point energy. A member may never have been made. Each ion has the lowest form that any start reached. Other isomers weren't searched for, and may lie lower. Thresholds of attachment aren't checked against measurements."], "members": [{"member": "e⁻ + SiH2 → SiH + H⁻ (X = H)", "ωB97M-V": 2.52, "PBE0-D3(BJ)": 2.5, "r²SCAN-D4": 2.43, "B2GP-PLYP-D3(BJ)": 2.63, "CCSD(T)": 2.52}, {"member": "e⁻ + SiMe2 → SiMe + CH3⁻ (X = Me)", "ωB97M-V": 3.17, "PBE0-D3(BJ)": 3.13, "r²SCAN-D4": 3.04, "B2GP-PLYP-D3(BJ)": 3.11, "CCSD(T)": 3.08}, {"member": "e⁻ + SiEt2 → SiEt + C2H5⁻ (X = Et)", "ωB97M-V": 3.28, "PBE0-D3(BJ)": 3.24, "r²SCAN-D4": 3.14, "B2GP-PLYP-D3(BJ)": 3.23, "CCSD(T)": 3.21}, {"member": "e⁻ + Si(CF3)2 → Si(CF3) + CF3⁻ (X = CF3, trifluoromethyl)", "ωB97M-V": 1.25, "PBE0-D3(BJ)": 1.27, "r²SCAN-D4": 1.23, "B2GP-PLYP-D3(BJ)": 1.21, "CCSD(T)": 1.21}, {"member": "e⁻ + Si(vinyl)2 → Si(vinyl) + C2H3⁻ (X = vinyl, vinyl)", "ωB97M-V": 2.97, "PBE0-D3(BJ)": 2.98, "r²SCAN-D4": 2.85, "B2GP-PLYP-D3(BJ)": 3.06, "CCSD(T)": 2.97}, {"member": "e⁻ + Si(SiH3)2 → Si(SiH3) + SiH3⁻ (X = SiH3, silyl)", "ωB97M-V": 1.29, "PBE0-D3(BJ)": 1.34, "r²SCAN-D4": 1.27, "B2GP-PLYP-D3(BJ)": 1.4, "CCSD(T)": 1.28}, {"member": "e⁻ + SiF2 → SiF + F⁻ (X = F)", "ωB97M-V": 3.33, "PBE0-D3(BJ)": 3.17, "r²SCAN-D4": 3.23, "B2GP-PLYP-D3(BJ)": 3.19, "CCSD(T)": 3.28}, {"member": "e⁻ + SiCl2 → SiCl + Cl⁻ (X = Cl)", "ωB97M-V": 0.96, "PBE0-D3(BJ)": 0.88, "r²SCAN-D4": 0.86, "B2GP-PLYP-D3(BJ)": 0.87, "CCSD(T)": 0.89}, {"member": "e⁻ + SiBr2 → SiBr + Br⁻ (X = Br)", "ωB97M-V": 0.47, "PBE0-D3(BJ)": 0.43, "r²SCAN-D4": 0.4, "B2GP-PLYP-D3(BJ)": 0.42, "CCSD(T)": 0.36}, {"member": "e⁻ + SiI2 → SiI + I⁻ (X = I)", "ωB97M-V": -0.11, "PBE0-D3(BJ)": -0.09, "r²SCAN-D4": -0.16, "B2GP-PLYP-D3(BJ)": -0.08, "CCSD(T)": -0.19}, {"member": "e⁻ + Si(NCO)2 → Si(NCO) + NCO⁻ (X = NCO, isocyanato)", "ωB97M-V": 1.3, "PBE0-D3(BJ)": 1.25, "r²SCAN-D4": 1.26, "B2GP-PLYP-D3(BJ)": 1.23, "CCSD(T)": 1.17}, {"member": "e⁻ + Si(NH2)2 → Si(NH2) + NH2⁻ (X = NH2, amido)", "ωB97M-V": 3.67, "PBE0-D3(BJ)": 3.59, "r²SCAN-D4": 3.52, "B2GP-PLYP-D3(BJ)": 3.58, "CCSD(T)": 3.53}, {"member": "e⁻ + Si(NHtBu)2 → Si(NHtBu) + NHtBu⁻ (X = NHtBu, tert-butylamido)", "ωB97M-V": 3.3, "PBE0-D3(BJ)": 3.2, "r²SCAN-D4": 3.07, "B2GP-PLYP-D3(BJ)": 3.22}, {"member": "e⁻ + Si(NMe2)2 → Si(NMe2) + NMe2⁻ (X = NMe2, dimethylamido)", "ωB97M-V": 3.13, "PBE0-D3(BJ)": 2.98, "r²SCAN-D4": 2.86, "B2GP-PLYP-D3(BJ)": 3.06, "CCSD(T)": 3.07}, {"member": "e⁻ + Si(NEt2)2 → Si(NEt2) + NEt2⁻ (X = NEt2, diethylamido)", "ωB97M-V": 2.87, "PBE0-D3(BJ)": 2.72, "r²SCAN-D4": 2.58, "B2GP-PLYP-D3(BJ)": 2.8}, {"member": "e⁻ + Si(OH)2 → Si(OH) + OH⁻ (X = OH, hydroxo)", "ωB97M-V": 3.71, "PBE0-D3(BJ)": 3.6, "r²SCAN-D4": 3.6, "B2GP-PLYP-D3(BJ)": 3.58, "CCSD(T)": 3.6}, {"member": "e⁻ + Si(OMe)2 → Si(OMe) + OCH3⁻ (X = OMe, methoxo)", "ωB97M-V": 3.34, "PBE0-D3(BJ)": 3.16, "r²SCAN-D4": 3.14, "B2GP-PLYP-D3(BJ)": 3.27, "CCSD(T)": 3.29}, {"member": "e⁻ + Si(OEt)2 → Si(OEt) + OEt⁻ (X = OEt, ethoxo)", "ωB97M-V": 3.22, "PBE0-D3(BJ)": 3.04, "r²SCAN-D4": 2.99, "B2GP-PLYP-D3(BJ)": 3.14, "CCSD(T)": 3.16}, {"member": "e⁻ + Si(OtBu)2 → Si(OtBu) + OtBu⁻ (X = OtBu, tert-butoxo)", "ωB97M-V": 3.08, "PBE0-D3(BJ)": 2.91, "r²SCAN-D4": 2.84, "B2GP-PLYP-D3(BJ)": 3.0}, {"member": "e⁻ + Si(SH)2 → Si(SH) + SH⁻ (X = SH, sulfanyl)", "ωB97M-V": 1.34, "PBE0-D3(BJ)": 1.34, "r²SCAN-D4": 1.27, "B2GP-PLYP-D3(BJ)": 1.33, "CCSD(T)": 1.27}], "agreement": {"margin": 0.05, "all methods": {"on_each_member's_sign": {"agree": 20, "disagree": 0}, "on_each_pair's_order": {"agree": 166, "disagree": 5, "too_close_to_tell": 19}}, "PBE0-D3(BJ) against ωB97M-V": {"on_each_member's_sign": {"agree": 20, "disagree": 0}, "on_each_pair's_order": {"agree": 171, "disagree": 2, "too_close_to_tell": 17}, "mean_difference": -0.0725, "mean_absolute_difference_as_percent_of_the_mean_size": 3.4, "mean_absolute_difference_in_changes_between_members_as_percent_of_their_mean_size": 6.7}, "r²SCAN-D4 against ωB97M-V": {"on_each_member's_sign": {"agree": 20, "disagree": 0}, "on_each_pair's_order": {"agree": 171, "disagree": 0, "too_close_to_tell": 19}, "mean_difference": -0.133, "mean_absolute_difference_as_percent_of_the_mean_size": 5.5, "mean_absolute_difference_in_changes_between_members_as_percent_of_their_mean_size": 7.4}, "B2GP-PLYP-D3(BJ) against ωB97M-V": {"on_each_member's_sign": {"agree": 20, "disagree": 0}, "on_each_pair's_order": {"agree": 171, "disagree": 1, "too_close_to_tell": 18}, "mean_difference": -0.042, "mean_absolute_difference_as_percent_of_the_mean_size": 3.1, "mean_absolute_difference_in_changes_between_members_as_percent_of_their_mean_size": 5.9}, "CCSD(T) against ωB97M-V": {"on_each_member's_sign": {"agree": 17, "disagree": 0}, "on_each_pair's_order": {"agree": 125, "disagree": 0, "too_close_to_tell": 11}, "mean_difference": -0.0671, "mean_absolute_difference_as_percent_of_the_mean_size": 2.9, "mean_absolute_difference_in_changes_between_members_as_percent_of_their_mean_size": 3.4}}}, {"quantity": "the threshold at 0 K of dissociative ionisation, in eV", "methods_and_checks": ["A threshold is the least energy that an electron has to bring for the parts at rest, with no barrier or resonance calculated, and a negative one means that the step gives out energy. Single points in PySCF, in a triple-zeta basis with diffuse functions (quadruple zeta for CCSD(T)), on ωB97X-D3(BJ) structures, with a shared spin–orbit shift and, unless the value is vertical, zero-point energy. A member may never have been made. Each ion has the lowest form that any start reached. Other isomers weren't searched for, and may lie lower. The check that follows covers only the members that are marked as within it. On 16 measured thresholds of dissociative ionisation (of halomethanes, three hydrides and three carbonyls), ωB97M-V is off by a mean of 0.25 eV (2.1%), which passes the limit of 3% that was set beforehand, as do its trends."], "members": [{"member": "e⁻ + SiH2 → SiH⁺ + H + 2 e⁻ (X = H)", "ωB97M-V": 11.01, "PBE0-D3(BJ)": 11.16, "r²SCAN-D4": 11.31, "B2GP-PLYP-D3(BJ)": 11.01, "CCSD(T)": 11.16}, {"member": "e⁻ + SiMe2 → SiMe⁺ + CH3 + 2 e⁻ (X = Me)", "ωB97M-V": 10.01, "PBE0-D3(BJ)": 10.15, "r²SCAN-D4": 10.08, "B2GP-PLYP-D3(BJ)": 10.01, "CCSD(T)": 10.15}, {"member": "e⁻ + SiEt2 → SiEt⁺ + C2H5 + 2 e⁻ (X = Et)", "ωB97M-V": 9.6, "PBE0-D3(BJ)": 9.66, "r²SCAN-D4": 9.56, "B2GP-PLYP-D3(BJ)": 9.66, "CCSD(T)": 9.81}, {"member": "e⁻ + Si(CF3)2 → Si(CF3)⁺ (rearranged) + CF3 + 2 e⁻ (X = CF3, trifluoromethyl)", "note": "Si(CF3)⁺ has 1 stretched or broken C–F bond (2.72 Å) and 1 new Si–F contact at a bonding distance (1.57 Å). So this value isn't comparable with an intact ion's.", "ωB97M-V": 9.46, "PBE0-D3(BJ)": 9.56, "r²SCAN-D4": 9.49, "B2GP-PLYP-D3(BJ)": 9.41, "CCSD(T)": 9.55}, {"member": "e⁻ + Si(vinyl)2 → Si(vinyl)⁺ + C2H3 + 2 e⁻ (X = vinyl, vinyl)", "ωB97M-V": 10.25, "PBE0-D3(BJ)": 10.37, "r²SCAN-D4": 10.28, "B2GP-PLYP-D3(BJ)": 10.39, "CCSD(T)": 10.44}, {"member": "e⁻ + Si(SiH3)2 → Si(SiH3)⁺ + SiH3 + 2 e⁻ (X = SiH3, silyl)", "ωB97M-V": 10.22, "PBE0-D3(BJ)": 10.42, "r²SCAN-D4": 10.42, "B2GP-PLYP-D3(BJ)": 10.25, "CCSD(T)": 10.31}, {"member": "e⁻ + SiF2 → SiF⁺ + F + 2 e⁻ (X = F)", "ωB97M-V": 13.83, "PBE0-D3(BJ)": 13.92, "r²SCAN-D4": 14.08, "B2GP-PLYP-D3(BJ)": 13.88, "CCSD(T)": 13.98}, {"member": "e⁻ + SiCl2 → SiCl⁺ + Cl + 2 e⁻ (X = Cl)", "ωB97M-V": 11.66, "PBE0-D3(BJ)": 11.85, "r²SCAN-D4": 11.92, "B2GP-PLYP-D3(BJ)": 11.66, "CCSD(T)": 11.71}, {"member": "e⁻ + SiBr2 → SiBr⁺ + Br + 2 e⁻ (X = Br)", "ωB97M-V": 10.8, "PBE0-D3(BJ)": 11.08, "r²SCAN-D4": 11.15, "B2GP-PLYP-D3(BJ)": 10.88, "CCSD(T)": 10.89}, {"member": "e⁻ + SiI2 → SiI⁺ + I + 2 e⁻ (X = I)", "ωB97M-V": 9.9, "PBE0-D3(BJ)": 10.21, "r²SCAN-D4": 10.2, "B2GP-PLYP-D3(BJ)": 9.99, "CCSD(T)": 9.93}, {"member": "e⁻ + Si(NCO)2 → Si(NCO)⁺ + NCO + 2 e⁻ (X = NCO, isocyanato)", "ωB97M-V": 11.5, "PBE0-D3(BJ)": 11.72, "r²SCAN-D4": 11.71, "B2GP-PLYP-D3(BJ)": 11.7, "CCSD(T)": 11.66}, {"member": "e⁻ + Si(NH2)2 → Si(NH2)⁺ + NH2 + 2 e⁻ (X = NH2, amido)", "ωB97M-V": 10.97, "PBE0-D3(BJ)": 11.1, "r²SCAN-D4": 11.08, "B2GP-PLYP-D3(BJ)": 11.01, "CCSD(T)": 11.08}, {"member": "e⁻ + Si(NHtBu)2 → Si(NHtBu)⁺ + NHtBu + 2 e⁻ (X = NHtBu, tert-butylamido)", "ωB97M-V": 10.09, "PBE0-D3(BJ)": 10.12, "r²SCAN-D4": 10.08, "B2GP-PLYP-D3(BJ)": 10.16}, {"member": "e⁻ + Si(NMe2)2 → Si(NMe2)⁺ + NMe2 + 2 e⁻ (X = NMe2, dimethylamido)", "ωB97M-V": 9.83, "PBE0-D3(BJ)": 9.91, "r²SCAN-D4": 9.84, "B2GP-PLYP-D3(BJ)": 9.87, "CCSD(T)": 9.99}, {"member": "e⁻ + Si(NEt2)2 → Si(NEt2)⁺ + NEt2 + 2 e⁻ (X = NEt2, diethylamido)", "ωB97M-V": 9.42, "PBE0-D3(BJ)": 9.43, "r²SCAN-D4": 9.36, "B2GP-PLYP-D3(BJ)": 9.51}, {"member": "e⁻ + Si(OH)2 → Si(OH)⁺ + OH + 2 e⁻ (X = OH, hydroxo)", "ωB97M-V": 11.84, "PBE0-D3(BJ)": 11.95, "r²SCAN-D4": 12.02, "B2GP-PLYP-D3(BJ)": 11.9, "CCSD(T)": 12.0}, {"member": "e⁻ + Si(OMe)2 → Si(OMe)⁺ + OCH3 + 2 e⁻ (X = OMe, methoxo)", "ωB97M-V": 10.83, "PBE0-D3(BJ)": 10.89, "r²SCAN-D4": 10.9, "B2GP-PLYP-D3(BJ)": 10.92, "CCSD(T)": 11.04}, {"member": "e⁻ + Si(OEt)2 → Si(OEt)⁺ + OEt + 2 e⁻ (X = OEt, ethoxo)", "note": "OEt keeps 1 imaginary mode, of up to 64i cm⁻¹, which pushing the atoms that way didn't remove.", "ωB97M-V": 10.68, "PBE0-D3(BJ)": 10.72, "r²SCAN-D4": 10.73, "B2GP-PLYP-D3(BJ)": 10.78, "CCSD(T)": 10.91}, {"member": "e⁻ + Si(OtBu)2 → Si(OtBu)⁺ + OtBu + 2 e⁻ (X = OtBu, tert-butoxo)", "ωB97M-V": 10.53, "PBE0-D3(BJ)": 10.55, "r²SCAN-D4": 10.54, "B2GP-PLYP-D3(BJ)": 10.61}], "agreement": {"margin": 0.05, "all methods": {"on_each_member's_sign": {"agree": 19, "disagree": 0}, "on_each_pair's_order": {"agree": 159, "disagree": 7, "too_close_to_tell": 5}}, "PBE0-D3(BJ) against ωB97M-V": {"on_each_member's_sign": {"agree": 19, "disagree": 0}, "on_each_pair's_order": {"agree": 163, "disagree": 2, "too_close_to_tell": 6}, "mean_difference": 0.123, "mean_absolute_difference_as_percent_of_the_mean_size": 1.2, "mean_absolute_difference_in_changes_between_members_as_percent_of_their_mean_size": 8.7}, "r²SCAN-D4 against ωB97M-V": {"on_each_member's_sign": {"agree": 19, "disagree": 0}, "on_each_pair's_order": {"agree": 163, "disagree": 3, "too_close_to_tell": 5}, "mean_difference": 0.122, "mean_absolute_difference_as_percent_of_the_mean_size": 1.3, "mean_absolute_difference_in_changes_between_members_as_percent_of_their_mean_size": 13.3}, "B2GP-PLYP-D3(BJ) against ωB97M-V": {"on_each_member's_sign": {"agree": 19, "disagree": 0}, "on_each_pair's_order": {"agree": 165, "disagree": 0, "too_close_to_tell": 6}, "mean_difference": 0.0616, "mean_absolute_difference_as_percent_of_the_mean_size": 0.6, "mean_absolute_difference_in_changes_between_members_as_percent_of_their_mean_size": 5.5}, "CCSD(T) against ωB97M-V": {"on_each_member's_sign": {"agree": 16, "disagree": 0}, "on_each_pair's_order": {"agree": 113, "disagree": 1, "too_close_to_tell": 6}, "mean_difference": 0.139, "mean_absolute_difference_as_percent_of_the_mean_size": 1.3, "mean_absolute_difference_in_changes_between_members_as_percent_of_their_mean_size": 5.7}}}, {"quantity": "the threshold at 0 K of dissociative attachment, with the electron on what remains, in eV", "methods_and_checks": ["A threshold is the least energy that an electron has to bring for the parts at rest, with no barrier or resonance calculated, and a negative one means that the step gives out energy. Single points in PySCF, in a triple-zeta basis with diffuse functions (quadruple zeta for CCSD(T)), on ωB97X-D3(BJ) structures, with a shared spin–orbit shift and, unless the value is vertical, zero-point energy. A member may never have been made. Each ion has the lowest form that any start reached. Other isomers weren't searched for, and may lie lower. Thresholds of attachment aren't checked against measurements."], "members": [{"member": "e⁻ + SiH2 → SiH⁻ + H (X = H)", "ωB97M-V": 2.15, "PBE0-D3(BJ)": 1.74, "r²SCAN-D4": 1.65, "B2GP-PLYP-D3(BJ)": 2.0, "CCSD(T)": 2.0}, {"member": "e⁻ + SiMe2 → SiMe⁻ + CH3 (X = Me)", "ωB97M-V": 2.52, "PBE0-D3(BJ)": 2.16, "r²SCAN-D4": 1.91, "B2GP-PLYP-D3(BJ)": 2.31, "CCSD(T)": 2.3}, {"member": "e⁻ + SiEt2 → SiEt⁻ + C2H5 (X = Et)", "ωB97M-V": 2.27, "PBE0-D3(BJ)": 1.89, "r²SCAN-D4": 1.63, "B2GP-PLYP-D3(BJ)": 2.08, "CCSD(T)": 2.08}, {"member": "e⁻ + Si(CF3)2 → Si(CF3)⁻ + CF3 (X = CF3, trifluoromethyl)", "ωB97M-V": 1.33, "PBE0-D3(BJ)": 0.83, "r²SCAN-D4": 0.68, "B2GP-PLYP-D3(BJ)": 1.05, "CCSD(T)": 1.08}, {"member": "e⁻ + Si(vinyl)2 → Si(vinyl)⁻ + C2H3 (X = vinyl, vinyl)", "ωB97M-V": 2.7, "PBE0-D3(BJ)": 2.32, "r²SCAN-D4": 2.04, "B2GP-PLYP-D3(BJ)": 2.62, "CCSD(T)": 2.52}, {"member": "e⁻ + Si(SiH3)2 → Si(SiH3)⁻ + SiH3 (X = SiH3, silyl)", "ωB97M-V": 1.09, "PBE0-D3(BJ)": 0.81, "r²SCAN-D4": 0.59, "B2GP-PLYP-D3(BJ)": 0.98, "CCSD(T)": 0.91}, {"member": "e⁻ + SiF2 → SiF⁻ + F (X = F)", "ωB97M-V": 5.92, "PBE0-D3(BJ)": 5.44, "r²SCAN-D4": 5.49, "B2GP-PLYP-D3(BJ)": 5.78, "CCSD(T)": 5.79}, {"member": "e⁻ + SiCl2 → SiCl⁻ + Cl (X = Cl)", "ωB97M-V": 3.43, "PBE0-D3(BJ)": 3.1, "r²SCAN-D4": 3.07, "B2GP-PLYP-D3(BJ)": 3.22, "CCSD(T)": 3.18}, {"member": "e⁻ + SiBr2 → SiBr⁻ + Br (X = Br)", "ωB97M-V": 2.46, "PBE0-D3(BJ)": 2.27, "r²SCAN-D4": 2.25, "B2GP-PLYP-D3(BJ)": 2.36, "CCSD(T)": 2.27}, {"member": "e⁻ + SiI2 → SiI⁻ + I (X = I)", "ωB97M-V": 1.4, "PBE0-D3(BJ)": 1.31, "r²SCAN-D4": 1.22, "B2GP-PLYP-D3(BJ)": 1.4, "CCSD(T)": 1.23}, {"member": "e⁻ + Si(NCO)2 → Si(NCO)⁻ + NCO (X = NCO, isocyanato)", "ωB97M-V": 3.63, "PBE0-D3(BJ)": 3.32, "r²SCAN-D4": 3.22, "B2GP-PLYP-D3(BJ)": 3.61, "CCSD(T)": 3.46}, {"member": "e⁻ + Si(NH2)2 → Si(NH2)⁻ + NH2 (X = NH2, amido)", "note": "The singlet of Si(NH2)⁻ lies too close to its triplet to be sure of its spin.", "ωB97M-V": 4.41, "PBE0-D3(BJ)": 4.03, "r²SCAN-D4": 3.89, "B2GP-PLYP-D3(BJ)": 4.27, "CCSD(T)": 4.22}, {"member": "e⁻ + Si(NHtBu)2 → Si(NHtBu)⁻ + NHtBu (X = NHtBu, tert-butylamido)", "note": "The singlet of Si(NHtBu)⁻ lies too close to its triplet to be sure of its spin.", "ωB97M-V": 4.05, "PBE0-D3(BJ)": 3.66, "r²SCAN-D4": 3.48, "B2GP-PLYP-D3(BJ)": 3.95}, {"member": "e⁻ + Si(NMe2)2 → Si(NMe2)⁻ + NMe2 (X = NMe2, dimethylamido)", "note": "The singlet of Si(NMe2)⁻ lies too close to its triplet to be sure of its spin.", "ωB97M-V": 3.54, "PBE0-D3(BJ)": 3.14, "r²SCAN-D4": 2.96, "B2GP-PLYP-D3(BJ)": 3.45, "CCSD(T)": 3.45}, {"member": "e⁻ + Si(NEt2)2 → Si(NEt2)⁻ + NEt2 (X = NEt2, diethylamido)", "note": "The singlet of Si(NEt2)⁻ lies too close to its triplet to be sure of its spin.", "ωB97M-V": 3.47, "PBE0-D3(BJ)": 3.06, "r²SCAN-D4": 2.87, "B2GP-PLYP-D3(BJ)": 3.39}, {"member": "e⁻ + Si(OH)2 → Si(OH)⁻ + OH (X = OH, hydroxo)", "ωB97M-V": 5.1, "PBE0-D3(BJ)": 4.67, "r²SCAN-D4": 4.63, "B2GP-PLYP-D3(BJ)": 4.98, "CCSD(T)": 4.96}, {"member": "e⁻ + Si(OMe)2 → Si(OMe)⁻ + OCH3 (X = OMe, methoxo)", "ωB97M-V": 4.44, "PBE0-D3(BJ)": 3.97, "r²SCAN-D4": 3.89, "B2GP-PLYP-D3(BJ)": 4.39, "CCSD(T)": 4.37}, {"member": "e⁻ + Si(OEt)2 → Si(OEt)⁻ + OEt (X = OEt, ethoxo)", "note": "OEt keeps 1 imaginary mode, of up to 64i cm⁻¹, which pushing the atoms that way didn't remove.", "ωB97M-V": 4.42, "PBE0-D3(BJ)": 3.95, "r²SCAN-D4": 3.87, "B2GP-PLYP-D3(BJ)": 4.38, "CCSD(T)": 4.37}, {"member": "e⁻ + Si(OtBu)2 → Si(OtBu)⁻ + OtBu (X = OtBu, tert-butoxo)", "ωB97M-V": 4.54, "PBE0-D3(BJ)": 4.06, "r²SCAN-D4": 3.96, "B2GP-PLYP-D3(BJ)": 4.5}], "agreement": {"margin": 0.05, "all methods": {"on_each_member's_sign": {"agree": 19, "disagree": 0}, "on_each_pair's_order": {"agree": 160, "disagree": 6, "too_close_to_tell": 5}}, "PBE0-D3(BJ) against ωB97M-V": {"on_each_member's_sign": {"agree": 19, "disagree": 0}, "on_each_pair's_order": {"agree": 162, "disagree": 1, "too_close_to_tell": 8}, "mean_difference": -0.376, "mean_absolute_difference_as_percent_of_the_mean_size": 11.4, "mean_absolute_difference_in_changes_between_members_as_percent_of_their_mean_size": 7.1}, "r²SCAN-D4 against ωB97M-V": {"on_each_member's_sign": {"agree": 19, "disagree": 0}, "on_each_pair's_order": {"agree": 163, "disagree": 3, "too_close_to_tell": 5}, "mean_difference": -0.504, "mean_absolute_difference_as_percent_of_the_mean_size": 15.2, "mean_absolute_difference_in_changes_between_members_as_percent_of_their_mean_size": 9.4}, "B2GP-PLYP-D3(BJ) against ωB97M-V": {"on_each_member's_sign": {"agree": 19, "disagree": 0}, "on_each_pair's_order": {"agree": 166, "disagree": 0, "too_close_to_tell": 5}, "mean_difference": -0.113, "mean_absolute_difference_as_percent_of_the_mean_size": 3.4, "mean_absolute_difference_in_changes_between_members_as_percent_of_their_mean_size": 5.3}, "CCSD(T) against ωB97M-V": {"on_each_member's_sign": {"agree": 16, "disagree": 0}, "on_each_pair's_order": {"agree": 115, "disagree": 0, "too_close_to_tell": 5}, "mean_difference": -0.164, "mean_absolute_difference_as_percent_of_the_mean_size": 5.2, "mean_absolute_difference_in_changes_between_members_as_percent_of_their_mean_size": 4.0}}}]}